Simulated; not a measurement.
{"formula": "Sr2Hf3S8", "space_group": "C2/m", "property": "Bader charges", "method": {"name": "r²SCAN+rVV10, with Bader's analysis of the density", "program": "our DFT code", "known_error": "In our tests on over 100 crystals, our DFT code's and VASP's mean charges of an element differed by 0.01 e in the median, and by about 0.3 e at most, in perchlorates, where our DFT code's match a calculation with all the electrons."}, "notes": ["Sites are numbered by element in the order of the structure's list, and are given only where an element's atoms differ by 0.05 e or more.", "A Bader charge is not an oxidation state: in a salt it's usually smaller, and in an alloy it also counts how the atoms share the space.", "Our own script averages the atoms' charges, and gives any maximum of the density on a bond between two like atoms of a non-metal or metalloid to those atoms.", "The values leave out spin–orbit coupling.", "The remaining notes are on the crystal's structure and ground state.", "The gap in r²SCAN+rVV10 is typically 20 to 30% too narrow, by our tests."], "values": {"mean_charges_e": {"Sr": 1.57, "Hf": 2.27, "S": -1.25}, "charges_of_unlike_sites_e": {"S1": -1.26, "S2": -1.19, "S3": -1.27}, "mean_basin_volumes_Å3": {"Sr": 19.8, "Hf": 12.3, "S": 31.4}}, "structure": {"cell": {"a": 14.247, "b": 7.526, "c": 6.453, "beta": 108.59}, "sites": [["Sr", "4i", 0.2624, 0, 0.8335], ["Hf", "2a", 0, 0, 0], ["Hf", "4h", 0, 0.2627, 0.5], ["S", "4i", 0.1033, 0, 0.402], ["S", "4i", 0.3878, 0, 0.5468], ["S", "8j", 0.1049, 0.2332, 0.8981]], "relaxed_in": "r²SCAN+rVV10", "starting_structure": "a calculated one from the Alexandria database"}, "ground_state": {"method": "r²SCAN+rVV10", "program": "our DFT code", "energy_above_hull_meV_per_atom": 33, "magnetic_order": "none"}, "run_times": {"this_property": ["Our DFT code, r²SCAN+rVV10 single point with Bader charges (13 atoms, 135 k-points): 18 s on 16 vCPUs (AMD EPYC)."]}}